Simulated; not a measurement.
{"formula": "Sr2LaNi9", "space_group": "R-3m", "property": "electric field gradients and quadrupole couplings", "method": {"name": "r²SCAN", "program": "our DFT code", "known_error": "In our tests on 74 crystals, none a known magnet or with a U, 83 quadrupole couplings lay typically 10% from the measured ones, but small ones can be far off, and in four salts with nearly degenerate d orbitals Fe's Mössbauer splittings were mostly 1.6 to 3 times too large."}, "notes": ["The gradients are for atoms at rest. Vzz is the tensor's principal value of largest size. A coupling is the size of eQVzz/h, for the isotope's tabulated quadrupole moment Q (Stone, IAEA, INDC(NDS)-0833, 2021). A site's number counts its element's sites in the structure's order.", "The gradients are those of the magnetic state, whose order, uneven filling of the orbitals or slight distortion can give a site a gradient or an asymmetry that the structure's symmetry forbids. Where it makes a site's atoms differ, the largest is given. An NQR line leaves out the hyperfine field of that order, which would split it."], "caution": "Some of these results are doubtful; see the notes after them.", "structure": {"cell": {"a": 5.061, "c": 24.792}, "sites": [["Sr", "6c", 0, 0, 0.1409], ["La", "3a", 0, 0, 0], ["Ni", "3b", 0, 0, 0.5], ["Ni", "6c", 0, 0, 0.3319], ["Ni", "18h", 0.1642, 0.8358, 0.4115]], "relaxed_in": "r²SCAN", "starting_structure": "a calculated one from the Alexandria database"}, "values": {"sites": {"Sr": {"Vzz_1e21_V_per_m2": -1.18, "asymmetry": 0.0, "isotope": "87Sr", "quadrupole_coupling_size_MHz": 8.73, "highest_NQR_line_MHz": 1.45}, "La": {"Vzz_1e21_V_per_m2": 12.7, "asymmetry": 0.0, "Vzz_axis": "along c", "isotope": "139La", "quadrupole_coupling_size_MHz": 63.3, "highest_NQR_line_MHz": 13.6}, "Ni1": {"Vzz_1e21_V_per_m2": -2.76, "asymmetry": 0.0, "isotope": "61Ni", "quadrupole_coupling_size_MHz": 10.8, "highest_NQR_line_MHz": 5.41}, "Ni2": {"Vzz_1e21_V_per_m2": -0.56, "asymmetry": 0.0, "isotope": "61Ni", "quadrupole_coupling_size_MHz": 2.17, "highest_NQR_line_MHz": 1.09}, "Ni3": {"Vzz_1e21_V_per_m2": -1.98, "asymmetry": 0.76, "isotope": "61Ni", "quadrupole_coupling_size_MHz": 7.75, "highest_NQR_line_MHz": 4.23}}}, "ground_state": {"method": "r²SCAN", "program": "our DFT code", "energy_above_hull_meV_per_atom": 74, "magnetic_order": "ferromagnetic", "kind_of_order_is_decided_in_this_method": false}, "notes_on_the_results": {"notes": ["The gradient at Ni1, Ni2 and Ni3 is less sure than the known error says. In our repeats of gradients over 0.3 × 10²¹ V/m² that passed our other checks, our DFT code's and VASP's sizes differed by over a quarter at 17 of 48 sites of Ni and 12 of 44 of Ir, against 4% of all others.", "At Sr, Ni1, Ni2 and Ni3, a coarser mesh of k-points may change the gradient by up to a quarter, or by 0.04 × 10²¹ V/m² where it is small.", "The remaining notes are on the crystal's structure and ground state.", "The magnetic order is undecided, since the lowest states are too close to rank with confidence. DFT often gives a metal weak moments that the real one lacks, so this one's may not be real."]}, "run_times": {"this_property": ["Our DFT code, r²SCAN single point with electric field gradients, 2 runs (12 atoms, spin-polarised): 20 s (500 k-points) and 44 s (1,323 k-points) on 16 vCPUs (AMD EPYC)."]}}